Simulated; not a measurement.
{"film": "amorphous Sc₂O₃", "guest": "Ru", "method": "Plane-wave PAW DFT in our DFT code, at Γ, in fixed periodic cells with one added atom of the guest. Many starts were proposed by a learned potential, and r²SCAN found every structure here, with a cutoff of 330 eV, coarse grids and a held total spin. Energies are single points at those structures, with a free spin and the program's search for lower electronic states, in r²SCAN, r²SCAN+rVV10 and PBEsol at 570 eV, and in HSE06 and DD-PBE0 at 510 eV. (The cutoffs are smooth, and the program's warnings quote their upper ends, 10% higher.) Another method may prefer another site, spin or path than r²SCAN's. DD-PBE0 is PBE0 with 1/ε∞ of exact exchange, here 0.23. A full shell with a wide gap was tested for a magnetic state only in r²SCAN. There is no spin–orbit coupling, and no thermal or zero-point term. A cell's highest filled and lowest empty Kohn–Sham levels are given where they lie at the guest, shifted for its images, which can put them outside the gap.", "cells": "The film is modelled by 6 periodic cells, with no surface, which were chosen from 11 for a low energy and a wide gap. First the learned potential PET-MAD-S 1.6 quenched them from the melt at a median rate of about 300 K/ps, with springs to keep hot anions from pairing. r²SCAN, in an earlier build of our DFT code, then aged each by keeping whichever of over 100 local disturbances lowered it, and r²SCAN+rVV10 relaxed it to zero stress. This record uses 2 of them.", "check_against_measurements": "We found no measured energy of solution or charge level to check these against. Ten ions' bonds in silica, two silicate glasses and As₂Se₃ were a mean of 3.7% from those in X-ray absorption, and mostly too long, which missed our mark of 3%. The measured ions have compensating charges nearby, which these lack, and six are in a glass of another composition.", "known_errors": "Cells scatter by a median 0.14 eV, and in 10 trials another seed's first search moved the stablest energy by a mean of 0.15 eV (each about 6% of a typical one), and at worst by 0.65 eV. In cells four times as large, 9 energies at charge +1 moved by a mean of 0.02 eV (about 1%), 16 at +2 by 0.10 eV (2%), and 10 at higher charges by 0.25 eV (5%), and at worst by 0.53 eV. About a tenth of charged sites have a potential that is centred away from the guest, and can be further off. VASP's r²SCAN, at the same structures, differed from 21 energies of solution by a mean of 0.04 eV (1.5%). A search twice as hard found a site over 0.1 eV lower for 16 of 81 charges, and ended that much higher for 3. Real films have rarer and deeper sites, and other defects, than a few small cells do, and their density may differ.", "film_alone": {"atoms_in_a_cell": {"O": 63, "Sc": 42}, "density_g_per_cm3": 3.88, "r²SCAN_permittivity_at_Γ_as_a_median_of_three_cells": {"static": 20.17, "optical": 4.29}, "gap_at_Γ_eV": {"r²SCAN": 4.35, "r²SCAN+rVV10": 4.34, "PBEsol": 3.83, "HSE06": 5.58, "DD-PBE0": 6.14}}, "definitions": "An energy of solution is that of moving one atom from its own crystal (hcp Ru, relaxed in each semilocal method on a dense mesh), or from the vacuum, to the lowest site found in a cell. Any electrons go to or from the middle of that method's gap. A real contact sets another Fermi level, and each eV higher adds the charge × 1 eV, so a negative energy needn't mean that the metal dissolves. A charge is the whole cell's, and needn't be the guest's oxidation state. Its images are corrected by Kumagai and Oba's scheme. Charges from −1 to +4 were tried. A learned potential relaxed over 100 starts in a cell, in its voids and its bonds, and at each charge r²SCAN relaxed the lowest few and some others. In cell 2 r²SCAN also started from low sites found there for Ag, Rh and Ni. The guest replaces no atom, so a slow reaction with the film could end lower. A charge has values only if r²SCAN leaves no loose electron, hole or spin in the film in at least half of the cells, though the film's own bonds may take up or give a pair of electrons. A level under 0 or over the gap lies in a band. Two of the film's atoms count as bonded up to 0.33 Å over their covalent radii's sum, unless both are Si, Ge, B or P and they share two or more N, O or C neighbours. A bond is listed as broken or made only if their distance also changes by over 0.5 Å, and a metal's contacts with metals, Si or Ge aren't listed.", "stablest_charge_at_mid-gap": {"r²SCAN": "+2", "r²SCAN+rVV10": "+2", "PBEsol": "+2", "HSE06": "+2", "DD-PBE0": "+2"}, "its_mean_energy_of_solution_eV": {"from_its_crystal": {"r²SCAN": 2.39, "r²SCAN+rVV10": 2.29, "PBEsol": 2.56}, "from_the_free_atom": {"r²SCAN": -3.88, "r²SCAN+rVV10": -4.38, "PBEsol": -5.2, "HSE06": -3.45, "DD-PBE0": -3.47}}, "references'_moments_μB": {"the_free_atom": 4.0}, "mean_charge_levels_over_the_valence_edge_eV": {"r²SCAN": {"+4/+3": 1.23, "+3/+2": 1.76, "+2/+1": 2.48, "+1/0": 2.88, "0/−1": 3.44}, "r²SCAN+rVV10": {"+4/+3": 1.21, "+3/+2": 1.74, "+2/+1": 2.47, "+1/0": 2.89, "0/−1": 3.41}, "PBEsol": {"+4/+3": 1.12, "+3/+2": 1.45, "+2/+1": 2.09, "+1/0": 2.4, "0/−1": 3.33}, "HSE06": {"+4/+3": 1.8, "+3/+2": 2.43, "+2/+1": 3.29, "+1/0": 3.64, "0/−1": 4.35}, "DD-PBE0": {"+4/+3": 2.09, "+3/+2": 2.7, "+2/+1": 3.56, "+1/0": 3.91, "0/−1": 4.61}}, "methods_agree_on": {"the_stablest_charge": true, "the_sign_from_its_crystal": true, "the_sign_from_the_free_atom": true}, "by_charge": {"−1": {"mean_from_its_crystal_eV": {"r²SCAN": 4.66, "r²SCAN+rVV10": 4.56, "PBEsol": 4.64}, "mean_from_the_free_atom_eV": {"r²SCAN": -1.62, "r²SCAN+rVV10": -2.11, "PBEsol": -3.12, "HSE06": -0.54, "DD-PBE0": -0.62}, "r²SCAN_lowest_sites": {"cell 1": {"from_its_crystal_eV": 4.85, "charge_correction_in_that_eV": 0.1, "film's_bonds_changed": {"broken": {"Sc–O": 2}, "made": {"Sc–O": 2}}, "neighbours_Å": "O 2.03, O 2.08, O 2.43, O 2.61, Sc 2.66, Sc 2.69, Sc 2.73", "guest's_Bader_charge_e": -0.21, "cell's_moment_μB": 1.0, "guest's_Hirshfeld_moment_μB": 0.81, "highest_filled_level": {"over_the_film's_valence_edge_eV": 2.71, "share_on_the_guest": 0.67}, "lowest_empty_level": {"over_the_film's_valence_edge_eV": 3.85, "share_on_the_guest": 0.42}, "atoms_within_3.6_Å_of_the_guest_xyz": "O -1.68 0.06 1.14; O 1.77 0.95 -0.54; O 0.99 -1.39 -1.73; O 0.84 -1.91 1.56; Sc -0.16 0.25 2.64; Sc -0.66 -0.44 -2.57; Sc -2.15 1.62 -0.43; Sc 0.60 2.60 -0.83; Sc 1.26 -2.82 -0.27; O -0.40 1.79 -2.60; Sc -2.87 -1.39 0.27; O -2.06 -1.85 -1.65; O -1.04 3.07 0.42; O 1.34 1.55 2.58; Sc 2.79 -0.39 -1.72; Sc 2.90 1.53 1.11"}, "cell 2": {"from_its_crystal_eV": 4.46, "charge_correction_in_that_eV": 0.09, "film's_bonds_changed": "none", "neighbours_Å": "O 1.98, O 2.03, Sc 2.52, O 2.56, Sc 2.93", "guest's_Bader_charge_e": -0.25, "cell's_moment_μB": 1.0, "guest's_Hirshfeld_moment_μB": 0.88, "highest_filled_level": {"over_the_film's_valence_edge_eV": 2.54, "share_on_the_guest": 0.55}, "lowest_empty_level": {"over_the_film's_valence_edge_eV": 3.89, "share_on_the_guest": 0.62}, "atoms_within_3.6_Å_of_the_guest_xyz": "O 0.13 -0.05 -1.98; O -0.58 0.06 1.95; Sc -1.94 -1.26 0.99; O 2.28 -0.05 1.17; Sc -1.83 0.95 -1.76; Sc 1.04 1.35 2.13; Sc -0.68 -1.98 -1.76; O -0.05 2.70 1.06; Sc 2.15 -1.91 0.58; O 0.88 -2.90 -0.86; Sc 1.25 1.58 -2.48; O -3.19 -0.36 -0.47; O 2.95 0.70 -1.64; O -2.66 2.32 -0.47"}}}, "0": {"mean_from_its_crystal_eV": {"r²SCAN": 3.4, "r²SCAN+rVV10": 3.31, "PBEsol": 3.23}, "mean_from_the_free_atom_eV": {"r²SCAN": -2.88, "r²SCAN+rVV10": -3.36, "PBEsol": -4.54, "HSE06": -2.1, "DD-PBE0": -2.16}, "r²SCAN_lowest_sites": {"cell 1": {"from_its_crystal_eV": 3.36, "film's_bonds_changed": "none", "neighbours_Å": "O 2.09, O 2.10, O 2.10, O 2.13, O 2.44, Sc 2.60, Sc 2.74, Sc 2.75", "guest's_Bader_charge_e": 0.32, "cell's_moment_μB": 0, "highest_filled_level": {"over_the_film's_valence_edge_eV": 2.44, "share_on_the_guest": 0.55}, "atoms_within_3.6_Å_of_the_guest_xyz": "O -1.27 -0.87 -1.42; O 1.42 0.72 1.36; O -0.47 1.59 -1.30; O 1.05 -1.74 0.65; O -1.21 -0.15 2.12; Sc 1.10 2.35 -0.14; Sc 2.62 -0.67 -0.42; Sc 0.00 -2.56 -0.97; Sc 0.69 0.32 -2.64; Sc 0.75 -1.03 2.57; Sc -2.45 0.88 -1.32; O 1.51 -1.58 -2.13; Sc -1.19 1.83 2.20; O 2.45 1.29 -1.54; O -2.78 1.78 0.50"}, "cell 2": {"from_its_crystal_eV": 3.44, "film's_bonds_changed": {"broken": {"Sc–O": 3}, "made": {"Sc–O": 2}}, "neighbours_Å": "O 2.07, O 2.12, O 2.18, O 2.21, Sc 2.48, Sc 2.64, O 2.67", "guest's_Bader_charge_e": 0.22, "cell's_moment_μB": 0, "highest_filled_level": {"over_the_film's_valence_edge_eV": 2.29, "share_on_the_guest": 0.69}, "atoms_within_3.6_Å_of_the_guest_xyz": "O 0.23 0.12 -2.06; O -0.25 -0.31 2.08; O 2.08 -0.01 0.64; O -2.12 -0.27 -0.59; Sc -1.70 -1.47 1.05; Sc 1.15 1.29 2.00; O 0.06 2.54 0.81; Sc -0.58 -1.81 -1.90; Sc 2.11 -1.94 0.24; Sc -1.61 1.14 -2.14; O 0.90 -2.99 -1.13; Sc 1.43 1.63 -2.74; O -2.53 2.35 -0.76"}}}, "+1": {"mean_from_its_crystal_eV": {"r²SCAN": 2.69, "r²SCAN+rVV10": 2.6, "PBEsol": 2.74}, "mean_from_the_free_atom_eV": {"r²SCAN": -3.58, "r²SCAN+rVV10": -4.07, "PBEsol": -5.03, "HSE06": -2.95, "DD-PBE0": -2.99}, "r²SCAN_lowest_sites": {"cell 1": {"from_its_crystal_eV": 2.65, "charge_correction_in_that_eV": 0.06, "film's_bonds_changed": "none", "neighbours_Å": "O 2.08, O 2.08, O 2.11, O 2.16, O 2.27, Sc 2.66", "guest's_Bader_charge_e": 0.66, "cell's_moment_μB": 1.0, "guest's_Hirshfeld_moment_μB": 0.71, "highest_filled_level": {"over_the_film's_valence_edge_eV": 1.7, "share_on_the_guest": 0.67}, "lowest_empty_level": {"over_the_film's_valence_edge_eV": 3.24, "share_on_the_guest": 0.49}, "atoms_within_3.6_Å_of_the_guest_xyz": "O -1.30 -0.90 -1.35; O -0.34 1.51 -1.39; O 1.48 0.74 1.31; O 1.12 -1.73 0.62; O -1.07 -0.16 2.00; Sc 1.17 2.39 -0.18; Sc 0.05 -2.57 -1.01; Sc 2.71 -0.68 -0.43; Sc 0.88 -1.03 2.55; Sc -2.40 0.89 -1.39; O 1.54 -1.47 -2.12; Sc 0.88 0.42 -2.84; Sc -1.12 1.84 2.14; O 2.48 1.25 -1.52; O -2.69 1.78 0.44; O 0.04 3.36 1.28"}, "cell 2": {"from_its_crystal_eV": 2.73, "charge_correction_in_that_eV": 0.04, "film's_bonds_changed": {"broken": {"Sc–O": 4}, "made": {"Sc–O": 6}}, "neighbours_Å": "O 1.93, O 1.97, O 2.01, O 2.19", "guest's_Bader_charge_e": 0.61, "cell's_moment_μB": 1.0, "guest's_Hirshfeld_moment_μB": 0.81, "highest_filled_level": {"over_the_film's_valence_edge_eV": 2.17, "share_on_the_guest": 0.68}, "lowest_empty_level": {"over_the_film's_valence_edge_eV": 3.4, "share_on_the_guest": 0.61}, "atoms_within_3.6_Å_of_the_guest_xyz": "O -1.19 0.69 -1.36; O 1.56 1.05 -0.58; O 1.42 -1.22 0.73; O -1.86 -0.61 0.99; Sc -0.04 -1.49 2.20; Sc 2.38 -0.72 -1.19; Sc -2.63 1.12 0.03; Sc 1.75 2.21 1.18; O -0.96 -3.12 1.15; Sc -2.12 -0.53 -2.69; O 1.33 -2.52 -1.97; Sc -2.62 -2.33 0.19; O -1.67 -2.60 -1.71"}}}, "+2": {"mean_from_its_crystal_eV": {"r²SCAN": 2.39, "r²SCAN+rVV10": 2.29, "PBEsol": 2.56}, "mean_from_the_free_atom_eV": {"r²SCAN": -3.88, "r²SCAN+rVV10": -4.38, "PBEsol": -5.2, "HSE06": -3.45, "DD-PBE0": -3.47}, "r²SCAN_lowest_sites": {"cell 1": {"from_its_crystal_eV": 2.18, "charge_correction_in_that_eV": 0.26, "film's_bonds_changed": {"broken": {"Sc–O": 5}, "made": {"Sc–O": 3}}, "neighbours_Å": "O 2.07, O 2.12, O 2.12, O 2.16, O 2.18, O 2.25", "guest's_Bader_charge_e": 1.04, "cell's_moment_μB": 0, "highest_filled_level": {"over_the_film's_valence_edge_eV": 1.38, "share_on_the_guest": 0.63}, "lowest_empty_level": {"over_the_film's_valence_edge_eV": 3.8, "share_on_the_guest": 0.4}, "atoms_within_3.6_Å_of_the_guest_xyz": "O 1.50 0.53 -1.32; O -1.27 1.58 -0.60; O -1.46 -0.46 1.47; O -0.89 -0.96 -1.72; O 1.17 -1.81 0.29; O 0.82 1.26 1.67; Sc 0.54 2.38 -1.33; Sc -2.54 -1.09 -0.33; Sc -1.05 2.25 1.36; Sc -0.43 -2.31 1.66; Sc 2.85 -1.00 -0.79; Sc 0.71 -0.29 -3.03; Sc 0.21 -2.88 -1.27; O -1.39 -2.90 0.01; Sc 0.27 0.21 3.32; O 0.39 3.45 0.36; O 1.57 -2.05 -2.49"}, "cell 2": {"from_its_crystal_eV": 2.61, "charge_correction_in_that_eV": 0.27, "film's_bonds_changed": {"broken": {"Sc–O": 4}, "made": {"Sc–O": 6}}, "neighbours_Å": "O 1.89, O 1.92, O 2.04, O 2.12", "guest's_Bader_charge_e": 0.98, "cell's_moment_μB": 2.0, "guest's_Hirshfeld_moment_μB": 1.55, "highest_filled_level": {"over_the_film's_valence_edge_eV": 1.54, "share_on_the_guest": 0.57}, "lowest_empty_level": {"over_the_film's_valence_edge_eV": 2.54, "share_on_the_guest": 0.65}, "atoms_within_3.6_Å_of_the_guest_xyz": "O -1.11 0.76 -1.33; O 1.57 1.01 -0.46; O 1.35 -1.30 0.80; O -1.72 -0.63 1.06; Sc 2.46 -0.77 -1.08; Sc -2.59 1.10 0.14; Sc 0.03 -1.62 2.36; Sc 1.85 2.23 1.31; Sc -2.06 -0.58 -2.60; O -1.60 -2.59 -1.58; O 1.40 -2.54 -1.88; Sc -2.58 -2.37 0.31; O -0.91 -3.16 1.27"}}}, "+3": {"mean_from_its_crystal_eV": {"r²SCAN": 2.81, "r²SCAN+rVV10": 2.72, "PBEsol": 3.03}, "mean_from_the_free_atom_eV": {"r²SCAN": -3.46, "r²SCAN+rVV10": -3.95, "PBEsol": -4.73, "HSE06": -3.08, "DD-PBE0": -3.1}, "r²SCAN_lowest_sites": {"cell 1": {"from_its_crystal_eV": 2.57, "charge_correction_in_that_eV": 0.62, "film's_bonds_changed": {"broken": {"Sc–O": 6}, "made": {"Sc–O": 4}}, "neighbours_Å": "O 2.00, O 2.04, O 2.04, O 2.09, O 2.17, O 2.20", "guest's_Bader_charge_e": 1.41, "cell's_moment_μB": 1.0, "guest's_Hirshfeld_moment_μB": 0.77, "highest_filled_level": {"over_the_film's_valence_edge_eV": 1.01, "share_on_the_guest": 0.59}, "lowest_empty_level": {"over_the_film's_valence_edge_eV": 2.02, "share_on_the_guest": 0.66}, "atoms_within_3.6_Å_of_the_guest_xyz": "O 1.46 0.51 -1.26; O -0.89 -0.92 -1.58; O -1.46 -0.52 1.33; O -1.22 1.60 -0.57; O 1.17 -1.81 0.27; O 0.80 1.24 1.64; Sc 0.56 2.41 -1.33; Sc -0.41 -2.33 1.62; Sc -1.06 2.32 1.38; Sc -2.73 -1.34 -0.30; Sc 0.73 -0.29 -3.05; Sc 2.88 -1.05 -0.83; Sc 0.24 -2.92 -1.29; O -1.33 -3.01 -0.02; Sc 0.33 0.23 3.35; O 0.43 3.47 0.36; Sc -2.26 1.24 -2.44; O 1.59 -2.04 -2.49; O -0.43 1.34 -3.31"}, "cell 2": {"from_its_crystal_eV": 3.06, "charge_correction_in_that_eV": 0.63, "film's_bonds_changed": {"broken": {"Sc–O": 5}, "made": {"Sc–O": 6}}, "neighbours_Å": "O 1.85, O 1.88, O 1.97, O 2.06", "guest's_Bader_charge_e": 1.34, "cell's_moment_μB": 3.0, "guest's_Hirshfeld_moment_μB": 2.1, "highest_filled_level": {"over_the_film's_valence_edge_eV": 0.32, "share_on_the_guest": 0.64}, "lowest_empty_level": {"over_the_film's_valence_edge_eV": 1.89, "share_on_the_guest": 0.56}, "atoms_within_3.6_Å_of_the_guest_xyz": "O -1.08 0.81 -1.27; O 1.54 1.00 -0.42; O 1.28 -1.29 0.78; O -1.68 -0.55 1.05; Sc 2.52 -0.75 -1.12; Sc -2.64 1.18 0.19; Sc 0.01 -1.63 2.46; O -1.50 -2.32 -1.44; Sc 1.87 2.33 1.38; Sc -2.05 -0.57 -2.55; O 1.42 -2.49 -1.87; Sc -2.59 -2.31 0.34; O -0.94 -3.12 1.32"}}}, "+4": {"mean_from_its_crystal_eV": {"r²SCAN": 3.76, "r²SCAN+rVV10": 3.68, "PBEsol": 3.83}, "mean_from_the_free_atom_eV": {"r²SCAN": -2.51, "r²SCAN+rVV10": -2.99, "PBEsol": -3.94, "HSE06": -2.09, "DD-PBE0": -2.11}, "r²SCAN_lowest_sites": {"cell 1": {"from_its_crystal_eV": 3.45, "charge_correction_in_that_eV": 1.13, "film's_bonds_changed": {"broken": {"Sc–O": 7}, "made": {"Sc–O": 4}}, "neighbours_Å": "O 1.94, O 1.95, O 2.02, O 2.02, O 2.08, O 2.18", "guest's_Bader_charge_e": 1.76, "cell's_moment_μB": 2.0, "guest's_Hirshfeld_moment_μB": 1.4, "highest_filled_level": {"over_the_film's_valence_edge_eV": 0.59, "share_on_the_guest": 0.6}, "lowest_empty_level": {"over_the_film's_valence_edge_eV": 1.39, "share_on_the_guest": 0.6}, "atoms_within_3.6_Å_of_the_guest_xyz": "O 1.42 0.52 -1.21; O -1.36 -0.53 1.29; O -1.15 1.57 -0.54; O -0.88 -0.93 -1.57; O 1.13 -1.72 0.29; O 0.77 1.24 1.62; Sc 0.58 2.48 -1.33; Sc -0.41 -2.40 1.68; Sc -1.10 2.40 1.43; Sc -2.72 -1.37 -0.30; Sc 0.74 -0.28 -3.05; Sc 0.26 -2.93 -1.28; Sc 2.92 -1.05 -0.81; O -1.31 -3.02 0.00; Sc 0.36 0.23 3.35; O 0.44 3.49 0.36; O 1.60 -2.01 -2.46; Sc -2.26 1.25 -2.46; O -0.40 1.36 -3.29"}, "cell 2": {"from_its_crystal_eV": 4.07, "charge_correction_in_that_eV": 1.3, "film's_bonds_changed": {"broken": {"Sc–O": 7}, "made": {"Sc–O": 6}}, "neighbours_Å": "O 1.89, O 1.93, O 1.99, O 2.04, O 2.04, O 2.07, Sc 2.60", "guest's_Bader_charge_e": 1.8, "cell's_moment_μB": 2.0, "guest's_Hirshfeld_moment_μB": 1.37, "highest_filled_level": {"over_the_film's_valence_edge_eV": 0.42, "share_on_the_guest": 0.57}, "lowest_empty_level": {"over_the_film's_valence_edge_eV": 1.51, "share_on_the_guest": 0.6}, "atoms_within_3.6_Å_of_the_guest_xyz": "O -1.37 1.27 -0.24; O 1.28 -1.45 0.07; O 1.33 1.20 -0.86; O -0.80 -0.88 -1.65; O 0.82 0.73 1.72; O -1.27 -1.27 1.03; Sc 0.63 -1.23 2.20; Sc -2.63 -1.19 -0.70; Sc -0.19 2.54 -1.60; Sc 0.73 -2.25 -1.89; Sc 2.38 1.91 0.86; Sc -0.44 2.12 2.81; O -1.95 0.82 2.86"}}}}, "notes_on_the_results": {"doubts": ["At charge +2 in cell 1, a site that was lower only by the film's own settling was passed over."]}, "run_times": ["the guest's starting places, by geometry alone, 2 runs: 7 s each on 4 vCPUs (Intel Xeon).", "relaxations with a learned potential, and not DFT, 24 runs (106 atoms): 5 to 19 s each on one shared H100.", "relaxations at each charge, in r²SCAN at the searches' cutoff, in our DFT code, 2 runs (106 atoms): 320 to 327 s each on one H100.", "relaxations at each charge, in r²SCAN at the searches' cutoff, in our DFT code, 7 runs (106 atoms): 646 to 2,305 s each on 4 vCPUs (AMD EPYC 9755).", "single points in r²SCAN, then r²SCAN+rVV10, then PBEsol, with the search for lower states, in our DFT code, 14 runs (105 to 106 atoms): 90 to 486 s each on 8 vCPUs (AMD EPYC, AMD EPYC 9755).", "single points in HSE06, then DD-PBE0, with the search for lower states, in our DFT code, 2 runs (105 atoms): 17 to 23 s each on one H200.", "relaxations of the film with the guest taken out, in r²SCAN at the searches' cutoff, in our DFT code, 4 runs (105 atoms): 115 to 648 s each on 4 vCPUs (AMD EPYC 9755).", "single points in r²SCAN, with the search for lower states, in our DFT code, 4 runs (105 atoms): 84 to 284 s each on 8 vCPUs (AMD EPYC 9755).", "single points in HSE06, then DD-PBE0, with the search for lower states, in our DFT code, 12 runs (106 atoms): 28 to 78 s each on one H100.", "the free atom in r²SCAN, in our DFT code (1 atoms): 29 s on 8 vCPUs (AMD EPYC).", "the free atom in r²SCAN+rVV10, in our DFT code (1 atoms): 34 s on 8 vCPUs (AMD EPYC).", "the free atom in PBEsol, in our DFT code (1 atoms): 9 s on 8 vCPUs (AMD EPYC).", "the free atom in HSE06, in our DFT code (1 atoms): 70 s on 8 vCPUs (AMD EPYC).", "the free atom in DD-PBE0, in our DFT code (1 atoms): 77 s on 8 vCPUs (AMD EPYC).", "the guest's own crystal, relaxed in r²SCAN, in our DFT code (2 atoms): 16 s on 8 vCPUs (AMD EPYC).", "the guest's own crystal, relaxed in r²SCAN+rVV10, in our DFT code (2 atoms): 17 s on 8 vCPUs (AMD EPYC).", "the guest's own crystal, relaxed in PBEsol, in our DFT code (2 atoms): 9 s on 8 vCPUs (AMD EPYC)."]}